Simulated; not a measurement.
{"formula": "Ca4P6O19", "space_group": "P-1", "property": "point defect", "of": {"defect": "Dy on Ca's site", "site": ["Ca", "2i", 0.0986, 0.6484, 0.3338]}, "method": {"name": "HSE06 supercell at one k-point, with the atoms held where r²SCAN left them after a search in PBEsol, and corrected for its size, with the 4f electrons of Dy held in the core, as many as Dy³⁺ has", "program": "VASP 6.6.1, with our DFT code for the band gap and the permittivities, and pydefect 0.10.1 for the correction", "known_error": "This sort of defect wasn't checked systematically, but donors' levels deeper than 0.1 eV were 0.3 eV from measured ones on average, and anion vacancies' 0.5 eV; any level at which the 4f shell of Dy gains or loses an electron is missing, and so is any charge that needs one."}, "notes": ["The 4f electrons of Dy are held in the core, so any band edge, level or trapping that they would bring is left out.", "This Dy has its usual valence at a charge of +1, so at −1 the last electrons may be trapped on the host's atoms beside it. Only the nearest neighbours are listed, so longer bonds may be left out.", "The remaining notes are on the crystal's structure and ground state.", "The gap in r²SCAN is typically 20 to 30% too narrow, by our tests."], "caution": "Some of these results are doubtful; see the notes after them.", "values": {"host_band_gap_eV": 7.43, "stable_charges": [1, -1], "transition_levels": [{"charges": "+1/-1", "above_valence_band_eV": 4.51, "below_conduction_band_eV": 2.93}]}, "structure": {"cell": {"a": 6.872, "b": 9.173, "c": 12.82, "alpha": 109.59, "beta": 99.91, "gamma": 91.63}, "sites": [["Ca", "2i", 0.0264, 0.1837, 0.1478], ["Ca", "2i", 0.0986, 0.6484, 0.3338], ["Ca", "2i", 0.1878, 0.0094, 0.6348], ["Ca", "2i", 0.3537, 0.8716, 0.1223], ["P", "2i", 0.125, 0.1875, 0.88], ["P", "2i", 0.2049, 0.6307, 0.6212], ["P", "2i", 0.2728, 0.0526, 0.3754], ["P", "2i", 0.2857, 0.4621, 0.0923], ["P", "2i", 0.3733, 0.3314, 0.5833], ["P", "2i", 0.465, 0.759, 0.8496], ["O", "2i", 0.0023, 0.1172, 0.9436], ["O", "2i", 0.0061, 0.7753, 0.2126], ["O", "2i", 0.0496, 0.5941, 0.6795], ["O", "2i", 0.1113, 0.0958, 0.2973], ["O", "2i", 0.1286, 0.4324, 0.1523], ["O", "2i", 0.1601, 0.7245, 0.5462], ["O", "2i", 0.1792, 0.9681, 0.4417], ["O", "2i", 0.2197, 0.2677, 0.6307], ["O", "2i", 0.2404, 0.35, 0.9652], ["O", "2i", 0.2891, 0.0892, 0.8369], ["O", "2i", 0.2887, 0.477, 0.5504], ["O", "2i", 0.3066, 0.8138, 0.9163], ["O", "2i", 0.3355, 0.6204, 0.0943], ["O", "2i", 0.3502, 0.1336, 0.1202], ["O", "2i", 0.3892, 0.2156, 0.4635], ["O", "2i", 0.3902, 0.7255, 0.7181], ["O", "2i", 0.4241, 0.6185, 0.3492], ["O", "2i", 0.4378, 0.9725, 0.3201], ["O", "2i", 0.4901, 0.4047, 0.1422]], "relaxed_in": "r²SCAN", "starting_structure": "a calculated one from the Materials Project"}, "ground_state": {"method": "r²SCAN", "program": "our DFT code", "energy_above_hull_meV_per_atom": 1, "magnetic_order": "none"}, "notes_on_the_results": {"notes": ["Charges from +1 to −1 were calculated, in a supercell of 116 atoms whose images lie 11.3 Å apart. There, at one mean-value k-point, away from Γ, VASP relaxed 13 defect structures with PBEsol, and then, with r²SCAN, the best at each charge that the defect held. A relaxation stops, often at its first step in the second functional, once it is predicted to gain under 4 meV more in the first or 8 meV in the second, and that gain is counted. One that runs out of steps may have up to 50 meV left. The size correction (after Kumagai and Oba) uses a static permittivity of 6.1 to 10.7 by axis. Of three sites it is on the one that is lowest at a charge of +1, by 0.15 and 0.21 eV in PBEsol. Its other charges were started only there, and on another site its levels may differ. Of the four sites that Ca has, only three were calculated.", "VASP then ran HSE06 on three of the defect's structures and on the perfect cell, with the atoms held. Those are the states that were stable in r²SCAN or might become so, and the hybrid hasn't tested any other charge. The valence-band top is the perfect cell's highest level, moved by r²SCAN's step from its k-point to the true top, and the gap of 7.4 eV is HSE06's by our DFT code.", "As the Fermi level rises through the gap, the defect's charge goes from +1 to −1. (+1/−1) lies 4.51 eV above the valence-band top and 2.93 eV below the conduction-band bottom. It takes more than one electron at once (negative U), and there the charge 0 lies 1.77 eV higher.", "Counting from the valence-band top, the study from r²SCAN's energies, in the same gap, has (+1/−1) at 4.38 eV.", "At a charge of +1, it has 7 O at 2.17 to 2.55 Å, where Ca had 6 O at 2.24 to 2.54 Å. At a charge of −1, it has 7 O at 2.16 to 2.52 Å, where Ca had 6 O at 2.24 to 2.54 Å, and 2 P atoms have moved 0.9 Å off their sites.", "HSE06 often makes so wide a gap too narrow, by a few tenths of an eV or, in the widest, by over 2 eV, so levels may lie further from one edge or both than is given, and one just inside the true gap may be missed."]}, "run_times": {"this_property": ["Our DFT code, r²SCAN single point (58 atoms, 18 k-points): 13 s on 16 vCPUs (AMD EPYC).", "Our DFT code, HSE06 single point with band energies (58 atoms, 12 k-points, bands at 1 k-point): 4.4 min on 32 vCPUs (AMD EPYC).", "Our DFT code, r²SCAN single point with band energies (58 atoms, 36 k-points, bands at 4 k-points): 26 s on 16 vCPUs (AMD EPYC).", "Our DFT code, r²SCAN DFPT Γ-point phonons, permittivity and Born charges with their ground state (58 atoms, 18 k-points, further k-points of its own for the field's response): 5.6 min on 16 vCPUs (AMD EPYC).", "pydefect, finite-size charge corrections, 14 runs: 2 to 3 s each on 4 vCPUs, summing to 36 s.", "Its runs, timed or not, include those on the perfect crystal, and the semilocal search for the defect's structures."]}}